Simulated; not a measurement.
{"formula": "HfAu2", "space_group": "I4/mmm", "property": "a calculation that gave no result", "of": {"calculation": "magnetocrystalline anisotropy", "settings": {"functional": "r2SCAN", "self-consistent": false}}, "method": {"name": "magnetocrystalline anisotropy, for the crystal as relaxed in r²SCAN", "program": "dft"}, "caution": "The crystal's structure or ground state is in some doubt; see the notes after the results.", "structure": {"cell": {"a": 3.553, "c": 8.722}, "sites": [["Hf", "2a", 0, 0, 0], ["Au", "4e", 0, 0, 0.3325]], "relaxed_in": "r²SCAN", "starting_structure": "a calculated one from the Materials Project"}, "ground_state": {"method": "r²SCAN", "program": "dft", "energy_above_hull_meV_per_atom": 0, "magnetic_order": "ferromagnetic", "kind_of_order_is_decided_in_this_method": false}, "notes_on_the_results": {"notes": ["The anisotropy is not settled, since the spins' response to spin–orbit coupling could not be solved.", "The remaining notes are on the crystal's structure and ground state.", "The magnetic order is undecided, since the lowest states are too close to rank with confidence. DFT often gives a metal weak moments that the real one lacks, so this one's may not be real."]}, "run_times": {"this_calculation": ["r²SCAN single point with force-theorem magnetic anisotropy, stopped by an error (3 atoms, 864 k-points, spin-polarised): 8 s on 16 vCPUs (AMD EPYC)."]}}